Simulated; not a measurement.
{"formula": "Ti9Se2", "space_group": "Pbam", "property": "a calculation that gave no result", "of": {"calculation": "harmonic phonons", "settings": {"functional": "r2SCAN", "listed": true}}, "method": {"name": "harmonic phonons, for the crystal as relaxed in r²SCAN", "program": "dft"}, "notes": ["The remaining notes are on the crystal's structure and ground state.", "r²SCAN can give a metal moments that are too large, or that the real one lacks, and can choose the wrong order."], "structure": {"cell": {"a": 6.856, "b": 15.548, "c": 3.439}, "sites": [["Ti", "2a", 0, 0, 0], ["Ti", "4g", 0.1092, 0.4203, 0], ["Ti", "4g", 0.2195, 0.2095, 0], ["Ti", "4h", 0.0992, 0.8599, 0.5], ["Ti", "4h", 0.2165, 0.5555, 0.5], ["Se", "4h", 0.0159, 0.3019, 0.5]], "relaxed_in": "r²SCAN", "starting_structure": "a calculated one from the Materials Project"}, "ground_state": {"method": "r²SCAN", "program": "dft", "energy_above_hull_meV_per_atom": 8, "magnetic_order": "antiferromagnetic"}, "notes_on_the_results": {"notes": ["No spectrum is given, since one of its calculations didn't finish."]}, "run_times": {"this_calculation": ["r²SCAN single point, 30 runs (44 atoms, 64 k-points, spin-polarised): 7.5 to 13 min each on 16 vCPUs (AMD EPYC), summing to 4.7 h.", "r²SCAN single point, unfinished (88 atoms, 32 k-points, spin-polarised): 5.0 h on 16 vCPUs (AMD EPYC).", "Together these used 155 vCPU-hours."]}}